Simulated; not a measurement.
{"formula": "La2PdSn3", "space_group": "Pmm2", "property": "plasma frequency and Fermi velocity", "method": {"name": "r²SCAN", "program": "The DFT code and BoltzTraP2 26.3.1", "known_error": "In our tests on 28 metals, its plasma frequencies missed the measured ones by 13% in the median and were mostly too high, most of all in the magnets Fe and FeSn, at 1.7 and 2.6 times the measured."}, "notes": ["BoltzTraP2 interpolated the bands from 544 irreducible k-points. The sums over the Fermi surface are at 300 K, without spin–orbit coupling. The plasma frequency is Drude's, unscreened. All electrons are taken to have one mean free path λ, which isn't calculated. Correlations that make electrons heavier are left out."], "structure": {"cell": {"a": 4.392, "b": 4.789, "c": 7.974}, "sites": [["La", "1a", 0, 0, 0], ["La", "1b", 0, 0.5, 0.4921], ["Pd", "1c", 0.5, 0, 0.3092], ["Sn", "1c", 0.5, 0, 0.6373], ["Sn", "1d", 0.5, 0.5, 0.1782], ["Sn", "1d", 0.5, 0.5, 0.8257]], "relaxed_in": "r²SCAN", "starting_structure": "a calculated one from the Alexandria database"}, "values": {"plasma_frequency_eV": 2.44, "rms_fermi_velocity_1e5_m_per_s": 4.46, "resistivity_times_mean_free_path_1e-16_ohm_m2": 39.0, "lowest_plasma_frequency_eV": 2.15, "highest_plasma_frequency_eV": 2.66, "resistivity_times_mean_free_path_along_best_axis_1e-16_ohm_m2": 33.9, "resistivity_times_mean_free_path_along_worst_axis_1e-16_ohm_m2": 52.8}, "ground_state": {"method": "r²SCAN", "program": "dft", "energy_above_hull_meV_per_atom": 43, "magnetic_order": "none"}, "notes_on_the_results": {"notes": ["The plasma frequency is 2.66 eV along b, 2.49 along a and 2.15 along c, with a root mean square of 2.44. On their own k-mesh, these sums have 0.32 states per eV and atom at the Fermi level.", "The resistivity times λ is 33.9 × 10⁻¹⁶ Ω m² along a, 35.0 along b and 52.8 along c, with a harmonic mean of 39.0."]}, "run_times": {"this_property": ["r²SCAN single point with band energies (6 atoms, 280 k-points, bands at 90 k-points): 38 s on 4 vCPUs (Intel Xeon).", "r²SCAN single point with band energies, 4 runs (6 atoms, 280 k-points): from 14 s (bands at 210 k-points) to 25 s (bands at 320 k-points) on 16 vCPUs (Intel Xeon), summing to 82 s.", "BoltzTraP2, band interpolation and Boltzmann transport, 3 runs (6 atoms, 4 bands): from 2 s (90 irreducible k-points) to 4 s (544 irreducible k-points) on 4 vCPUs (Intel Xeon), summing to 10 s.", "Together these used 25 vCPU-minutes."]}}